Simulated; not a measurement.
{"formula": "Zr2Pt2Bi", "space_group": "P4/mbm", "property": "optical response and colour of a metal", "method": {"name": "r²SCAN", "program": "dft", "known_error": "In our tests on 21 metals, its reflectance near 633 nm missed the measured one by 4 percentage points in the median, but by 19 to 28 in copper, TiN and AuAl₂, and in an earlier test by 38 in VN."}, "notes": ["The spectrum is that of independent particles, without local fields or spin–orbit coupling. The free electrons' damping isn't calculated, but taken as 0.1 eV. The transitions between bands are smeared by 0.1 eV, and their lifetimes, which would smooth peaks and dips, are left out.", "A reflectance is a flat surface's at normal incidence, and the colour is that of its mirror reflection in daylight. They and ε are means over polarisations. The film is free-standing and has that mean ε, and the sunlight is AM1.5G. The sphere is far smaller than the wavelength, and a value for a range is a mean over photon energy.", "The lowest plasmon is taken as the first energy at which ε₁ rises through zero with an ε₂ under 2, or under 5 if that zero is sharp. The strongest peak of energy loss can lie far higher. Over 8 eV ε₁ often grazes zero, so the plasmon can be many eV wide, and another zero could have counted. Its energy hasn't been tested against measurement."], "structure": {"cell": {"a": 7.76, "c": 3.398}, "sites": [["Zr", "4g", 0.1626, 0.6626, 0], ["Pt", "4h", 0.372, 0.872, 0.5], ["Bi", "2b", 0, 0, 0.5]], "relaxed_in": "r²SCAN", "starting_structure": "a calculated one from the Alexandria database"}, "values": {"unscreened_plasma_energy_of_free_electrons_eV": 4.33, "least_unscreened_plasma_energy_over_polarisations_eV": 3.69, "polarisation_of_plasmon_and_onset": "along c", "lowest_plasmon_eV": 15.28, "interband_onset_eV": null, "reflectance_percent": {"450 nm": 54, "550 nm": 59, "633 nm": 60, "650 nm": 60}, "permittivity_at_633_nm": {"ε1": -1.4, "ε2": 23}, "interband_ε2": {"0.5 eV": 75, "0.75 eV": 67, "1 eV": 51, "1.25 eV": 39, "1.5 eV": 27, "2 eV": 23, "3 eV": 16, "5 eV": 11}, "plasmonic_quality_−ε1/ε2_at_633_nm": 0.06, "colour_CIELAB": {"L*": 81, "a*": -1, "b*": 4, "C*": 4}, "sunlight_absorbed_by_an_opaque_piece_percent": 37, "daylight_through_a_10_nm_film_percent": 20, "width_of_hyperbolic_range_eV": 0.0, "absorption_of_a_small_sphere_in_water_um2_per_um3": {"400 to 700 nm": 14, "700 to 1350 nm": 3.7}, "mean_interband_ε2_from_800_to_2500_nm": 51}, "ground_state": {"method": "r²SCAN", "program": "dft", "energy_above_hull_meV_per_atom": 106, "magnetic_order": "none"}, "notes_on_the_results": {"notes": ["The free electrons' plasma energy is 4.33 eV (3.7 across c and 5.4 along c). The plasmon is given for light polarised along c, where the crystal conducts best. That polarisation's ε₁ first rises through zero at 4.30 eV, but with an ε₂ of 8.5 that is too damped to count as a plasmon. The lowest zero that is sharp, or has little loss, is the plasmon at 15.28 eV.", "Up to 8 eV, the mean ε₂ of the transitions between bands has a local peak of 75 at 0.6 eV. For light polarised along c, the ε₂ of the transitions between bands is already over 1 at 0.3 eV, the lowest energy that is looked at, so no onset is given. A clear window, in which it stays under 1 just above the plasmon, is looked for only where the plasmon lies under 5 eV.", "At 633 nm, by axis, ε is 3.7 + 27i across c and −12 + 16i along c. Depending on the polarisation, it reflects 56% across c and 67% along c, a contrast of 11 points.", "The absorption of a small sphere of it in water has no strong, clear peak between 0.5 and 5 eV, but rises to 46 μm² per μm³ by 5 eV. The sphere's plasmon needs ε₁ near −3.5 and a small ε₂.", "From 0.96 eV to 2.40 eV, ε₁ is negative for one polarisation and positive for another, and that is the widest of several such stretches. But to count as hyperbolic it has to be larger in size than ε₂ in both, and no such range is 0.05 eV wide. Within that stretch it comes nearest at 1.72 eV, where ε is 5.8 + 28i across c and −18 + 18i along c."]}, "run_times": {"this_property": ["r²SCAN single point with independent-particle optics (10 atoms, 288 k-points, 144-point k-mesh for the optics, 177 bands, k·p interpolation between the k-points): 2.9 min on 4 vCPUs (Intel Xeon)."]}}